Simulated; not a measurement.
{"formula": "AgPS3", "space_group": "C2/m", "property": "quasiparticle band gap", "method": {"name": "G₀W₀ from r²SCAN with the DFT code's correction for the incomplete basis, without phonons or spin–orbit coupling, but for the values that name the coupling", "program": "The DFT code, with the basis correction from", "known_error": "In our tests on 29 compounds of Ag, G₀W₀ from r²SCAN with the basis correction and the self-energy's diagonal alone missed 16 measured band gaps by 0.2 eV on average (by 7% in the median) and by 0.4 at worst, and was too wide in 4 and too narrow in 12. It lay from 0.27 eV below to 0.70 eV above the 13 measured optical gaps, which excitons can lower, and differed from them by 9% in the median. Spin–orbit coupling was included in those tests."}, "notes": ["For the gap with spin–orbit coupling, each band edge is moved as the coupling moves it in r²SCAN.", "Excitons absorb light below this gap: by some tens of meV in a covalent semiconductor, by up to several tenths of an eV in an oxide, and by 1 to 4 eV where molecular ions or separate groups, such as NO₂⁻ or VO₄³⁻, hold them.", "Coordinates of k are in the reciprocal axes of the conventional cell."], "caution": "The crystal's structure or ground state is in some doubt; see the notes after the results.", "structure": {"cell": {"a": 11.604, "b": 7.022, "c": 7.064, "beta": 129.31}, "sites": [["Ag", "4g", 0, 0.23, 0], ["P", "4i", 0.1523, 0, 0.5886], ["S", "4h", 0, 0.2215, 0.5], ["S", "4i", 0.2, 0, 0.3601], ["S", "4i", 0.3227, 0, 0.9469]], "relaxed_in": "r²SCAN", "starting_structure": "a measured one from the Crystallography Open Database"}, "values": {"band_gap_eV": 2.88, "gap_type": "indirect", "valence_top_at": "near k = (0.4, 0.16, −0.21)", "conduction_bottom_at": "zone-boundary point k = (0, 0, 0.5)", "least_direct_gap_eV": 3.17, "least_direct_gap_at": "near k = (0.08, 0, 0.13)", "numerical_error_eV": 0.25, "quasiparticle_weight_at_valence_top": 0.76, "quasiparticle_weight_at_conduction_bottom": 0.77, "gap_between_the_same_states_in_r²SCAN_eV": 1.57, "gap_between_the_same_states_with_bare_exchange_eV": 9.0, "band_gap_with_spin_orbit_eV": 2.87, "least_direct_gap_with_spin_orbit_eV": 3.16}, "ground_state": {"method": "r²SCAN", "program": "dft", "energy_above_hull_meV_per_atom": 6, "band_gap_eV": 1.56, "magnetic_order": "none"}, "notes_on_the_results": {"notes": ["On 32 k-points, with the screening and the empty bands cut off at 100 eV, G₀W₀'s gap is an unconverged 2.61 eV between the final edge states. Extrapolating the mesh, from 16 and 32 points, changes that by +0.01 eV. The DFT code's own correction for the incomplete basis, taken from two further runs on that finer mesh, one without it and one with it and with the program's own choice of bands and screening cutoff, changes it by +0.26 eV. An edge lies between the mesh's points, where the correction is interpolated. The numerical error is about ±0.25 eV, mostly from the basis. The basis's share of that error isn't measured for this crystal, but is taken as 40% of the correction, and at least 0.25 eV.", "The compact d levels of Ag converge very slowly with the basis in GW, so where they form a band edge, the gap rests on the DFT code's correction for that basis, and may be off by a few tenths of an eV.", "Spin–orbit coupling changes r²SCAN's gap by under 0.02 eV.", "As is usual, this G₀W₀ takes only the self-energy's diagonal, and linearises the quasiparticle equation. The weights Z are from the runs without the basis correction.", "The DFT code gives the quasiparticle levels and their correction for the basis, and our own scripts extrapolate them in k-points and interpolate them onto a denser mesh of k-points.", "The remaining notes are on the crystal's structure and ground state.", "Its volume ends 5% larger than in the measured structure from which it began, which is beyond the usual error."]}, "run_times": {"this_property": ["G₀W₀@r²SCAN quasiparticle energies with their ground state (10 atoms, 16 k-points, 548 bands, 100 eV screening cutoff): 22 s on 4 vCPUs (AMD EPYC).", "G₀W₀@r²SCAN quasiparticle energies with their ground state (10 atoms, 32 k-points, 548 bands, 100 eV screening cutoff): 15 s on 16 vCPUs (AMD EPYC).", "r²SCAN single point with band energies, 2 runs (10 atoms, 48 k-points): 6 s (bands at 3 k-points) and 8 s (bands at 10 k-points) on 4 vCPUs (AMD EPYC).", "G₀W₀@r²SCAN quasiparticle energies without the basis correction, with their ground state (10 atoms, 32 k-points, 548 bands, 100 eV screening cutoff): 2.6 min on 4 vCPUs (Intel Xeon).", "G₀W₀@r²SCAN quasiparticle energies with the basis correction, with their ground state (10 atoms, 32 k-points, 320 bands, 100 eV screening cutoff): 2.2 min on 4 vCPUs (Intel Xeon).", "r²SCAN+SOC single point with band energies (10 atoms, 48 k-points, with a search for the band edges over many further k-points): 8 s on 16 vCPUs (AMD EPYC).", "Together these used 28 vCPU-minutes."]}}